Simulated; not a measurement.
{"formula": "CaHfGeO5", "space_group": "C2/c", "property": "electronic permittivity and Born charges", "method": {"name": "HSE06 perturbation theory, with the ions held, on the structure from r²SCAN", "program": "dft", "known_error": "In our tests of HSE06 on 19 crystals without moments, the electronic permittivity was typically 2% from the measured one, and at worst 35% too low."}, "notes": ["The indices and the reflectance, at normal incidence, hold well below the gap and above the vibrations, and the polarisability is by Clausius and Mossotti's relation. A single permittivity is a mean over directions, and the single index and the reflectance follow from the mean electronic permittivity. The principal indices are listed lowest first, and the birefringence is their spread.", "Tensors have x along a and y in the plane of a and b, and a Born tensor is that of the atom at its site's listed position, with a row for each direction of the field. An element's sites are numbered in the structure's order.", "The structure's stability wasn't tested in HSE06.", "The values leave out spin–orbit coupling.", "The remaining notes are on the crystal's structure and ground state.", "The gap in r²SCAN is typically 20 to 30% too narrow, by our tests."], "values": {"electronic_permittivity": 3.35, "refractive_index": 1.83, "principal_refractive_indices": [1.8, 1.843, 1.851], "birefringence": 0.051, "reflectance_below_the_gap": 0.086, "electronic_polarisability_Å3_per_formula_unit": 11.1, "electronic_permittivity_tensor": [[3.24, 0, -0.03], [0, 3.4, 0], [-0.03, 0, 3.42]], "born_charges_e": [{"site": "Ca", "mean": 2.47, "tensor": [[2.46, 0, 0.15], [0, 2.78, 0], [0.1, 0, 2.18]]}, {"site": "Hf", "mean": 5.27, "tensor": [[5.02, 0.09, -0.61], [0.27, 4.86, 0.15], [0.12, 0.49, 5.93]]}, {"site": "Ge", "mean": 3.39, "tensor": [[3.22, 0, 0.44], [0, 3.7, 0], [-0.18, 0, 3.24]]}, {"site": "O1", "mean": -2.66, "tensor": [[-1.79, 0, 1.18], [0, -2.18, 0], [1.11, 0, -3.99]]}, {"site": "O2", "mean": -2.1, "tensor": [[-1.83, 0.29, 0.15], [0.14, -2.59, -0.66], [0.12, -0.67, -1.87]]}, {"site": "O3", "mean": -2.14, "tensor": [[-2.63, -0.55, -0.73], [-0.63, -1.99, -0.3], [-0.7, -0.35, -1.81]]}]}, "structure": {"cell": {"a": 6.829, "b": 9.104, "c": 7.44, "beta": 113.41}, "sites": [["Ca", "4e", 0, 0.3295, 0.25], ["Hf", "4a", 0, 0, 0], ["Ge", "4e", 0, 0.6788, 0.25], ["O", "4e", 0, 0.0838, 0.25], ["O", "8f", 0.1112, 0.2104, 0.6212], ["O", "8f", 0.1796, 0.4425, 0.9179]], "relaxed_in": "r²SCAN", "starting_structure": "a calculated one from the Alexandria database"}, "ground_state": {"method": "r²SCAN", "program": "dft", "energy_above_hull_meV_per_atom": 0, "magnetic_order": "none"}, "run_times": {"this_property": ["HSE06 single point (16 atoms, 16 k-points): 13 s on 16 vCPUs (AMD EPYC).", "HSE06 DFPT permittivity and Born charges with their ground state (16 atoms, 16 k-points, further k-points of its own for the field's response): 64 s on 16 vCPUs (AMD EPYC).", "Together these used 21 vCPU-minutes."]}}